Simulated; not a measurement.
{"formula": "LaAgMgTe3", "space_group": "P2_1/m", "property": "band gap", "method": {"name": "HSE06, without phonons or spin–orbit coupling, but for the values that name the coupling", "program": "dft", "known_error": "In our tests on 80 compounds of Cu or Ag, HSE06 missed the measured gap by 0.35 eV on average, and was usually too narrow."}, "notes": ["HSE06's band edges were sought on its k-mesh, at points where the ground state's bands lie at or near their edges, and where its own levels pointed to a narrower gap. So a place that symmetry doesn't fix is usually taken from those bands, and is only rough.", "The change that spin–orbit coupling makes to the gap is from HSE06 made self-consistent with it.", "Coordinates of k are in the reciprocal axes of the conventional cell."], "structure": {"cell": {"a": 8.471, "b": 4.33, "c": 9.652, "beta": 103.38}, "sites": [["Ag", "2e", 0.0807, 0.25, 0.0793], ["La", "2e", 0.1935, 0.25, 0.749], ["Mg", "2e", 0.6661, 0.25, 0.6583], ["Te", "2e", 0.0952, 0.25, 0.3721], ["Te", "2e", 0.5727, 0.25, 0.3503], ["Te", "2e", 0.726, 0.25, 0.9812]], "relaxed_in": "r²SCAN+rVV10", "starting_structure": "a calculated one from the Alexandria database"}, "values": {"band_gap_eV": 1.11, "gap_type": "indirect", "valence_top_at": "Γ", "conduction_bottom_at": "zone-boundary point k = (0, 0, 0.5)", "least_direct_gap_eV": 1.23, "least_direct_gap_at": "near k = (0, 0, 0.24)", "band_gap_with_spin_orbit_eV": 0.87, "least_direct_gap_with_spin_orbit_eV": 1.08}, "ground_state": {"method": "r²SCAN+rVV10", "program": "dft", "energy_above_hull_meV_per_atom": 30, "band_gap_eV": 0.84, "band_gap_with_spin_orbit_eV": 0.64, "magnetic_order": "none"}, "run_times": {"this_property": ["HSE06 single point with band energies, 2 runs (12 atoms): 25 s (12 k-points, bands at 2 k-points) and 42 s (48 k-points, bands at 3 k-points) on 16 vCPUs (AMD EPYC).", "HSE06 single point (12 atoms, 48 k-points): 5.6 min on 16 vCPUs (AMD EPYC).", "HSE06+SOC single point with band energies (12 atoms, 12 k-points, bands at 2 k-points): 1.7 min on 32 vCPUs (AMD EPYC).", "Together these used 2.7 vCPU-hours."]}}